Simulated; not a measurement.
{"formula": "CuNi5Te8", "space_group": "F-43m", "property": "plasma frequency and Fermi velocity", "method": {"name": "r²SCAN", "program": "The DFT code and BoltzTraP2 26.3.1", "known_error": "In our tests on 28 metals, its plasma frequencies missed the measured ones by 13% in the median and were mostly too high, most of all in the magnets Fe and FeSn, at 1.7 and 2.6 times the measured."}, "notes": ["BoltzTraP2 interpolated the bands from 72 irreducible k-points. The sums over the Fermi surface are at 300 K, without spin–orbit coupling. The plasma frequency is Drude's, unscreened. All electrons are taken to have one mean free path λ, which isn't calculated. Correlations that make electrons heavier are left out."], "values": {"plasma_frequency_eV": 3.43, "rms_fermi_velocity_1e5_m_per_s": 4.17, "resistivity_times_mean_free_path_1e-16_ohm_m2": 19.8}, "structure": {"cell": {"a": 10.732}, "sites": [["Cu", "4a", 0, 0, 0], ["Ni", "4c", 0.25, 0.25, 0.25], ["Ni", "16e", 0.625, 0.625, 0.625], ["Te", "16e", 0.3836, 0.3836, 0.3836], ["Te", "16e", 0.8644, 0.8644, 0.8644]], "relaxed_in": "r²SCAN", "starting_structure": "a calculated one from the Alexandria database"}, "ground_state": {"method": "r²SCAN", "program": "dft", "energy_above_hull_meV_per_atom": 6, "magnetic_order": "none"}, "notes_on_the_results": {"notes": ["On their own k-mesh, these sums have 0.57 states per eV and atom at the Fermi level."]}, "run_times": {"this_property": ["r²SCAN single point with band energies, 2 runs (14 atoms, 6×6×6 k-mesh): 30 s (bands at 16 k-points) and 44 s (bands at 35 k-points) on 4 vCPUs (AMD EPYC).", "r²SCAN single point with band energies, 3 runs (14 atoms, 6×6×6 k-mesh): from 18 s (bands at 72 k-points) to 65 s (bands at 320 k-points) on 16 vCPUs (AMD EPYC), summing to 2.5 min.", "BoltzTraP2, band interpolation and Boltzmann transport, 3 runs (14 atoms, 8 bands): from 5 s (16 irreducible k-points) to 5 s (72 irreducible k-points) on 4 vCPUs (AMD EPYC), summing to 15 s.", "Together these used 45 vCPU-minutes."]}}